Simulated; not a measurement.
{"formula": "ThAuSi", "space_group": "P-6m2", "property": "dilute substitutional solute", "of": {"solute": "Cu"}, "method": {"name": "r²SCAN supercell, relaxed in a fixed cell and corrected for its strain", "program": "dft", "known_error": "In pure non-magnetic metals, plain r²SCAN missed 22 measured heats of solution by 0.13 eV on average and up to 0.5, 32 changes of volume by 0.6 Å³ and up to 3.8, with transition metals' the worst, and 18 bindings with a vacancy by 0.07 eV and up to 0.2, and all three heats at saturation were 0.3 to 0.7 eV too high; no compound was checked."}, "notes": ["One atom of Cu took the place of one of Au or Si or Th in a supercell of 48 atoms that repeats every 11.2 Å, and the atoms were relaxed in the fixed cell. Each of three unlike sites was calculated.", "The values leave out spin–orbit coupling."], "structure": {"cell": {"a": 4.285, "c": 4.202}, "sites": [["Th", "1a", 0, 0, 0], ["Au", "1d", "1/3", "2/3", 0.5], ["Si", "1f", "2/3", "1/3", 0.5]], "relaxed_in": "r²SCAN", "starting_structure": "a measured one from the Crystallography Open Database"}, "values": {"replaces": "Au", "heat_of_solution_from_its_element_eV": -0.51, "chemical_potential_of_the_replaced_atom_for_that_heat_from_its_element_eV": -1.08, "heat_of_solution_at_saturation_eV": 0.11, "change_of_volume_Å3_per_solute_atom": -5.7}, "ground_state": {"method": "r²SCAN", "program": "dft", "energy_above_hull_meV_per_atom": 0, "magnetic_order": "none"}, "notes_on_the_results": {"notes": ["Its heat of solution on Au is −0.51 eV, counted from fcc Cu (space group Fm-3m), so dissolving it gives off heat. That is for the growth of the host that favours the solute most, with a chemical potential, counted from the element at 0 K, of −1.08 eV for Au, in equilibrium with solid Th₃Au₂Si₄ from Alexandria and solid Th₃Si₂ from the Materials Project. The heat would be 0.42 eV on Si and 1.27 eV on Th, in the growth that favours each. So those differences needn't be site preferences. The Cu prefers the site of Au to that of Si by 1.15 eV where the host is grown poorest in Au, the site of Au to that of Si by 0.86 eV where it is poorest in Si, and the site of Au to that of Th by 1.04 eV where it is poorest in Th. At saturation the heat on Au is 0.11 eV, with chemical potentials, counted from the elements at 0 K, of −0.23 eV for Cu and −0.69 eV for Au, in equilibrium with solid ThAu₂ from the Materials Project and solid Th₃Cu₂Si₄ from Alexandria. That heat depends on how stable solid Th₃Cu₂Si₄ really is, for which only a predicted structure was used. The higher the heat at saturation, the less dissolves.", "With the Cu on Au, relaxing moves the nearest atoms: 3 Si by 0.12 Å inwards. The Cu stays on the site, and as nearest neighbours has 3 Si at 2.36 Å. By the cell's stress and the host's bulk modulus, each atom of Cu would shrink the crystal by 5.7 Å³, or 26% of a mean atom's volume. The Cu has next to no moment.", "On Si the Cu would change the volume by +0.4 Å³, and has 3 Au at 2.53 Å. On Th it would change the volume by −5.6 Å³, ends 1.42 Å off the site, and has 2 Si at 2.44 Å and 4 Au at 2.90 Å.", "No site between the atoms was calculated. Each cell was relaxed again after the Cu had been pushed 0.3 Å off its place, so that no symmetry could hold it. That gained no more than 0.02 eV. A lower form may still have been missed. Zero-point motion and the entropy of vibrations are left out."]}, "run_times": {"this_property": ["Choice of a supercell: 2 s on 16 vCPUs (Intel Xeon).", "r²SCAN single point, 3 runs (3 atoms, 2,000 k-points): 15 to 29 s each on 4 vCPUs, summing to 68 s.", "r²SCAN single point, 6 runs (48 atoms): from 33 s to 2.0 min (both of those: 16 k-points, spin-polarised) on 16 vCPUs, summing to 7.1 min.", "r²SCAN relaxation in a fixed cell, 9 runs (48 atoms, 16 k-points): from 24 s (4 steps) to 2.4 min (5 steps) on 16 vCPUs, summing to 7.7 min.", "Together these used 4.0 vCPU-hours.", "Its runs, timed or not, include those on the perfect crystal, but not any shared ones behind its elements' energies and its competing phases."]}}